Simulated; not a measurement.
{"material": "amorphous Hf₆₃Si₃₁Sr₆ oxynitride with 33% N", "family": "amorphous high-κ oxides", "design": {"base": "Hf", "second": "Si", "second_percent": 31, "third": "Sr", "third_percent": 6, "fourth": null, "fourth_percent": 0, "nitrogen": 33}, "nominal_atomic_percent": {"Hf": 23.64, "N": 20.62, "O": 41.86, "Si": 11.63, "Sr": 2.25}, "method": "One cell of this glass, which learned potentials quenched from the melt and DFT then relaxed. One cell's values scatter about the glass's. Springs kept the hot anions from pairing. So fast a quench leaves more disorder than a real glass has, and the composition may really crystallise or unmix. VASP then calculated the cells in r²SCAN+rVV10 at one k-point, without spin. A cell counts as relaxed if no force is over 0.15 eV/Å. A learned potential proposes how the ions follow a strain or a field, and directions in which it slides are pinned. That can leave one cell's modulus a fifth too high. The moduli are Voigt's averages, an upper bound. Neighbours are counted within 1.32 times the cation's usual distance to its three nearest anions, and their means are over the cations. The mean bond length averages each kind of bond's median. The formation energy is from the elements' crystals and molecules, whose runs had their own cutoff and k-meshes, with no correction. The electrons' responses are plain r²SCAN's. The spectrum is of independent electrons on a finer mesh, with the empty bands raised by HSE06's shift. Tauc's line is fitted where α is 30,000 to 200,000 per cm, and no gap is given where it ends well below the cells' lowest transitions. The index is at 633 nm, from ε∞ in a finite field, with that spectrum's dispersion.", "check_against_measurements": {"summary": "Against measurements on dense films and bulk glasses of oxides and oxynitrides, this method's mean error, and its root-mean-square error in a change, were: density 1% low and 5% (45 cases); Young's modulus 18% low and 21% (29 cases); index 1% high and 3% (34 cases); dielectric constant κ 3% low and 37% (76 cases); Tauc gap 13% low and 23% (31 cases, and 1 with no value). Over amorphous materials of all sorts, they were 1% high and 2% for 50 bond lengths, and 1% high and 13% for 53 coordination numbers. No formation energy or thermal conductivity was compared.", "properties": {"density": {"bar": "met", "least_change_taken_as_resolved": "12%"}, "Young's modulus": {"bar": "missed, with an error in a change of 21% (23% among films), against a bar of 11% and 64% for predicting no change", "least_change_taken_as_resolved": "26%"}, "refractive index": {"bar": "missed, with an error in a change of 4.1% among films, against a bar of 3.5% and 19% for predicting no change", "least_change_taken_as_resolved": "7%"}, "dielectric constant κ": {"bar": "missed, with an error in a change of 37% (45% among films), against a bar of 15% and 90% for predicting no change", "least_change_taken_as_resolved": "57%"}, "Tauc gap": {"bar": "missed, with an error in a change of 23%, against a bar of 9% and 39% for predicting no change", "least_change_taken_as_resolved": "26%"}, "mean bond length": {"bar": "missed, with an error in a change of 2.7% among films, against a bar of 2% and 22% for predicting no change", "least_change_taken_as_resolved": "4%"}, "mean coordination number": {"bar": "missed, with an error in a change of 13% (15% among films), against a bar of 10% and 69% for predicting no change", "least_change_taken_as_resolved": "17%"}}}, "atoms_in_the_cell": {"Hf": 23, "N": 20, "O": 42, "Si": 12, "Sr": 2}, "density_g_per_cm3": 7.45, "youngs_modulus_gpa": 124.074, "mean_coordination": 5.459, "mean_bond_length_angstrom": 2.057, "formation_energy_ev_per_atom": -2.773, "bulk_modulus_gpa": 103.868, "shear_modulus_gpa": 47.687, "failures": [], "structure_from_the_learned_potential": {"cubic_cell_side_angstrom": 10.794, "positions_angstrom": {"Hf": [[9.269, 1.914, 4.528], [8.501, 4.407, 2.591], [5.328, 6.195, 1.32], [2.58, 10.776, 5.462], [9.518, 10.611, 1.508], [3.34, 1.755, 8.122], [7.047, 0.112, 9.772], [1.015, 2.243, 2.438], [1.481, 9.555, 2.674], [8.808, 9.712, 7.258], [3.946, 0.406, 1.08], [3.286, 6.792, 9.809], [5.927, 3.542, 9.286], [0.658, 0.798, 10.062], [1.321, 7.675, 5.252], [2.7, 5.664, 3.126], [1.538, 3.974, 5.796], [5.891, 5.717, 4.463], [3.905, 2.556, 3.552], [8.979, 2.617, 10.04], [6.418, 1.348, 6.136], [0.064, 4.701, 0.47], [3.267, 3.951, 0.423]], "N": [[2.69, 0.61, 9.838], [1.979, 5.032, 9.828], [5.016, 5.032, 10.495], [8.378, 8.202, 3.152], [10.253, 0.83, 3.046], [8.048, 8.691, 5.588], [5.018, 3.943, 4.958], [1.709, 1.281, 6.821], [9.231, 0.574, 10.444], [4.546, 6.883, 3.37], [7.451, 0.322, 4.248], [0.252, 2.702, 0.355], [5.256, 2.337, 7.481], [5.569, 4.791, 7.657], [3.006, 2.186, 1.579], [3.549, 9.533, 2.276], [2.14, 3.475, 3.941], [10.529, 2.936, 5.914], [5.129, 10.466, 10.261], [7.125, 0.113, 7.623]], "O": [[3.884, 10.518, 7.73], [0.998, 9.607, 4.621], [10.281, 7.029, 4.985], [3.125, 3.663, 7.013], [8.678, 7.371, 0.297], [8.774, 4.099, 0.685], [1.195, 7.23, 8.989], [10.069, 8.125, 7.491], [1.597, 4.688, 1.72], [5.851, 9.091, 3.904], [10.183, 5.201, 9.393], [9.824, 0.461, 6.373], [4.212, 4.417, 2.321], [5.357, 1.263, 2.438], [7.48, 10.793, 1.611], [1.702, 7.533, 3.198], [9.821, 6.043, 2.111], [2.225, 0.796, 3.658], [7.742, 2.698, 5.703], [3.52, 8.883, 4.946], [7.683, 2.509, 2.877], [3.332, 6.625, 0.992], [0.703, 5.357, 7.16], [7.239, 6.634, 8.712], [4.02, 2.796, 9.738], [10.504, 2.027, 8.534], [7.881, 9.026, 9.277], [6.181, 7.62, 0.199], [10.099, 3.465, 3.31], [0.998, 0.049, 1.127], [10.45, 8.726, 1.654], [0.317, 9.936, 8.893], [7.923, 3.6, 8.695], [2.252, 5.869, 5.122], [4.685, 7.303, 8.35], [4.412, 1.013, 5.177], [1.796, 8.725, 6.955], [6.733, 5.388, 2.573], [8.05, 5.859, 4.686], [6.955, 2.044, 10.372], [6.051, 6.809, 6.2], [3.027, 8.751, 9.773]], "Si": [[6.94, 1.044, 2.747], [0.056, 1.649, 6.965], [0.693, 8.576, 8.14], [9.297, 7.56, 1.801], [8.754, 7.367, 4.673], [5.878, 6.377, 7.783], [7.441, 9.398, 4.109], [4.757, 3.769, 6.631], [3.717, 10.131, 9.349], [7.47, 7.637, 10.018], [0.819, 5.604, 8.735], [4.316, 8.597, 3.495]], "Sr": [[5.35, 9.04, 6.585], [8.931, 4.749, 6.947]]}}, "structure_relaxed_by_dft": {"cubic_cell_side_angstrom": 10.748, "positions_angstrom": {"Hf": [[9.231, 1.889, 4.516], [8.458, 4.384, 2.608], [5.299, 6.169, 1.321], [2.561, 10.708, 5.499], [9.462, 10.515, 1.524], [3.338, 1.771, 8.102], [7.011, 0.11, 9.721], [0.995, 2.252, 2.446], [1.459, 9.537, 2.707], [8.846, 9.683, 7.274], [3.886, 0.399, 1.044], [3.271, 6.743, 9.774], [5.902, 3.533, 9.259], [0.617, 0.795, 10.021], [1.335, 7.606, 5.273], [2.682, 5.643, 3.105], [1.556, 3.95, 5.786], [5.874, 5.692, 4.45], [3.878, 2.503, 3.554], [8.93, 2.614, 10.019], [6.402, 1.364, 6.097], [0.049, 4.701, 0.458], [3.238, 3.921, 0.434]], "N": [[2.643, 0.591, 9.773], [1.956, 4.999, 9.774], [4.953, 5.061, 10.398], [8.338, 8.149, 3.117], [10.228, 0.783, 3.05], [8.064, 8.675, 5.57], [4.976, 3.915, 4.918], [1.706, 1.365, 6.792], [9.174, 0.56, 10.42], [4.531, 6.855, 3.356], [7.418, 0.332, 4.229], [0.239, 2.693, 0.347], [5.25, 2.329, 7.468], [5.622, 4.77, 7.588], [2.964, 2.162, 1.577], [3.525, 9.498, 2.276], [2.133, 3.479, 3.919], [10.466, 2.98, 5.892], [5.088, 10.417, 10.171], [7.126, 0.114, 7.58]], "O": [[3.83, 10.484, 7.642], [0.997, 9.563, 4.669], [10.261, 6.961, 4.914], [3.145, 3.681, 7.021], [8.702, 7.329, 0.274], [8.732, 4.106, 0.694], [1.128, 7.212, 9.029], [10.035, 8.003, 7.401], [1.576, 4.64, 1.707], [5.829, 9.06, 3.906], [10.113, 5.133, 9.31], [9.783, 0.499, 6.319], [4.195, 4.401, 2.28], [5.312, 1.25, 2.397], [7.419, 10.691, 1.607], [1.705, 7.513, 3.222], [9.805, 5.99, 2.109], [2.221, 0.807, 3.687], [7.7, 2.733, 5.637], [3.509, 8.833, 4.954], [7.65, 2.484, 2.828], [3.287, 6.595, 0.996], [0.744, 5.414, 7.101], [7.236, 6.606, 8.665], [4.034, 2.736, 9.754], [10.437, 2.027, 8.508], [7.872, 8.993, 9.228], [6.192, 7.591, 0.211], [10.062, 3.427, 3.294], [0.974, 0.026, 1.115], [10.452, 8.65, 1.661], [0.158, 9.923, 8.734], [7.883, 3.561, 8.648], [2.302, 5.832, 5.109], [4.667, 7.277, 8.306], [4.409, 1.003, 5.17], [1.814, 8.685, 6.973], [6.688, 5.349, 2.558], [8.02, 5.83, 4.653], [6.907, 2.039, 10.348], [6.031, 6.814, 6.154], [2.972, 8.705, 9.691]], "Si": [[6.894, 1.027, 2.717], [0.046, 1.692, 6.936], [0.662, 8.519, 8.11], [9.286, 7.502, 1.796], [8.736, 7.34, 4.657], [5.869, 6.361, 7.737], [7.426, 9.359, 4.092], [4.764, 3.759, 6.599], [3.675, 10.074, 9.27], [7.474, 7.6, 9.972], [0.8, 5.59, 8.691], [4.293, 8.564, 3.492]], "Sr": [[5.375, 9.03, 6.55], [8.874, 4.777, 6.933]]}}, "run_times": ["melt and quench on the learned potential PET-MAD-S 1.6 (with VASP's single points, to correct its pressure), 6 runs (96 to 99 atoms): 5,902 to 8,012 s each on 4 vCPUs (AMD EPYC).", "r²SCAN+rVV10 relaxation in VASP, 6 runs (96 to 99 atoms): 249 to 1,085 s each on 16 vCPUs (AMD EPYC, Intel Xeon).", "r²SCAN response to a field in VASP, 4 runs (96 to 99 atoms): 845 to 1,856 s each on 16 vCPUs (AMD EPYC, Intel Xeon).", "r²SCAN+rVV10 force constants in VASP, 4 runs (96 to 99 atoms): 597 to 1,650 s each on 16 vCPUs (AMD EPYC).", "r²SCAN+rVV10 elastic constants in VASP, 6 runs (96 to 99 atoms): 692 to 1,904 s each on 16 vCPUs (AMD EPYC, Intel Xeon).", "HSE06 levels in VASP, 4 runs (96 to 99 atoms): 199 to 263 s each on 16 vCPUs (AMD EPYC, Intel Xeon).", "r²SCAN optical spectrum in VASP, 4 runs (96 to 99 atoms): 680 to 876 s each on 16 vCPUs (AMD EPYC, Intel Xeon)."]}